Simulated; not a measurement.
{"series": "The ions of Mo(NtBu)ₙBr, in the gas", "what_changes": "the number of NtBu ligands, n", "about": "These values are gathered from the members' own records, and the series may have further members that aren't given here. A pair of members is compared in the methods that have both. The methods disagree on it if two put it in opposite orders, each by more than any stated margin, and it's otherwise too close to tell if one is within that margin. Signs are counted likewise. A percentage is null where the mean size is within the margin. Agreement between methods doesn't show that they're right.", "quantities": [{"quantity": "the vertical ionisation energy, in eV", "methods_and_checks": ["Single points in PySCF, in a triple-zeta basis with diffuse functions (quadruple zeta for CCSD(T)), on ωB97X-D3(BJ) structures, with a shared spin–orbit shift and, unless the value is vertical, zero-point energy. A member may never have been made. The check that follows covers only the members that are marked as within it. On 24 measured vertical ionisation energies of transition metals' compounds (d⁰ and d¹⁰ halides and oxides, metallocenes and two carbonyls), ωB97M-V is off by a mean of 0.22 eV (2.3%), which passes the limit of 5% that was set beforehand, as do its trends."], "members": [{"member": "MoBr", "note": "The spin–orbit shift, which is only rough for a transition metal's ions, is 0.11 eV for this value.", "ωB97M-V": 7.99, "PBE0-D3(BJ)": 8.12, "r²SCAN-D4": 8.26, "B2GP-PLYP-D3(BJ)": 8.01, "CCSD(T)": 8.12}, {"member": "Mo(NtBu)Br", "note": "In the reference determinant of CCSD(T), Mo(NtBu)Br⁺ at the neutral's structure is a mixture of spins (⟨S²⟩ is 2.17, against 2.00 for a pure triplet), which makes CCSD(T) and B2GP-PLYP-D3(BJ) less sure.", "ωB97M-V": 7.74, "PBE0-D3(BJ)": 7.76, "r²SCAN-D4": 7.83, "B2GP-PLYP-D3(BJ)": 7.9, "CCSD(T)": 7.87}, {"member": "Mo(NtBu)2Br", "note": "In the reference determinant of B2GP-PLYP-D3(BJ), Mo(NtBu)2Br is a mixture of spins (⟨S²⟩ is 0.91, against 0.75 for a pure doublet), which makes B2GP-PLYP-D3(BJ) less sure.", "ωB97M-V": 7.77, "PBE0-D3(BJ)": 7.65, "r²SCAN-D4": 7.55, "B2GP-PLYP-D3(BJ)": 7.28}], "agreement": {"margin": 0.05, "all methods": {"on_each_member's_sign": {"agree": 3, "disagree": 0}, "on_each_pair's_order": {"agree": 2, "disagree": 0, "too_close_to_tell": 1}}, "PBE0-D3(BJ) against ωB97M-V": {"on_each_member's_sign": {"agree": 3, "disagree": 0}, "on_each_pair's_order": {"agree": 2, "disagree": 0, "too_close_to_tell": 1}, "mean_difference": 0.01, "mean_absolute_difference_as_percent_of_the_mean_size": 1.1, "mean_absolute_difference_in_changes_between_members_as_percent_of_their_mean_size": 100.0}, "r²SCAN-D4 against ωB97M-V": {"on_each_member's_sign": {"agree": 3, "disagree": 0}, "on_each_pair's_order": {"agree": 2, "disagree": 0, "too_close_to_tell": 1}, "mean_difference": 0.0467, "mean_absolute_difference_as_percent_of_the_mean_size": 2.5, "mean_absolute_difference_in_changes_between_members_as_percent_of_their_mean_size": 196.0}, "B2GP-PLYP-D3(BJ) against ωB97M-V": {"on_each_member's_sign": {"agree": 3, "disagree": 0}, "on_each_pair's_order": {"agree": 2, "disagree": 0, "too_close_to_tell": 1}, "mean_difference": -0.103, "mean_absolute_difference_as_percent_of_the_mean_size": 2.9, "mean_absolute_difference_in_changes_between_members_as_percent_of_their_mean_size": 260.0}, "CCSD(T) against ωB97M-V": {"on_each_member's_sign": {"agree": 2, "disagree": 0}, "on_each_pair's_order": {"agree": 1, "disagree": 0}, "mean_difference": 0.13, "mean_absolute_difference_as_percent_of_the_mean_size": 1.7, "mean_absolute_difference_in_changes_between_members_as_percent_of_their_mean_size": 0.0}}}, {"quantity": "the adiabatic ionisation energy, in eV", "methods_and_checks": ["Single points in PySCF, in a triple-zeta basis with diffuse functions (quadruple zeta for CCSD(T)), on ωB97X-D3(BJ) structures, with a shared spin–orbit shift and, unless the value is vertical, zero-point energy. A member may never have been made. Each ion has the lowest form that any start reached. Other isomers weren't searched for, and may lie lower. The check that follows covers only the members that are marked as within it. On 23 measured adiabatic ionisation energies of transition metals' compounds (small oxides, carbonyls, Cp compounds and three monofluorides), ωB97M-V is off by a mean of 0.22 eV (2.9%), which passes the limit of 5% that was set beforehand, as do its trends."], "members": [{"member": "MoBr", "note": "The spin–orbit shift, which is only rough for a transition metal's ions, is 0.10 eV for this value.", "ωB97M-V": 7.95, "PBE0-D3(BJ)": 8.08, "r²SCAN-D4": 8.23, "B2GP-PLYP-D3(BJ)": 7.98, "CCSD(T)": 8.1}, {"member": "Mo(NtBu)Br", "note": "In the reference determinant of B2GP-PLYP-D3(BJ), Mo(NtBu)Br⁺ is a mixture of spins (⟨S²⟩ is 2.29, against 2.00 for a pure triplet), which makes B2GP-PLYP-D3(BJ) less sure.", "ωB97M-V": 7.26, "PBE0-D3(BJ)": 7.23, "r²SCAN-D4": 7.21, "B2GP-PLYP-D3(BJ)": 7.22, "CCSD(T)": 7.32}, {"member": "Mo(NtBu)2Br", "note": "In the reference determinant of B2GP-PLYP-D3(BJ), Mo(NtBu)2Br is a mixture of spins (⟨S²⟩ is 0.91, against 0.75 for a pure doublet), which makes B2GP-PLYP-D3(BJ) less sure.", "ωB97M-V": 7.34, "PBE0-D3(BJ)": 7.16, "r²SCAN-D4": 7.1, "B2GP-PLYP-D3(BJ)": 6.75}], "agreement": {"margin": 0.05, "all methods": {"on_each_member's_sign": {"agree": 3, "disagree": 0}, "on_each_pair's_order": {"agree": 2, "disagree": 1}}, "PBE0-D3(BJ) against ωB97M-V": {"on_each_member's_sign": {"agree": 3, "disagree": 0}, "on_each_pair's_order": {"agree": 2, "disagree": 1}, "mean_difference": -0.0267, "mean_absolute_difference_as_percent_of_the_mean_size": 1.5, "mean_absolute_difference_in_changes_between_members_as_percent_of_their_mean_size": 44.9}, "r²SCAN-D4 against ωB97M-V": {"on_each_member's_sign": {"agree": 3, "disagree": 0}, "on_each_pair's_order": {"agree": 2, "disagree": 1}, "mean_difference": -0.00333, "mean_absolute_difference_as_percent_of_the_mean_size": 2.5, "mean_absolute_difference_in_changes_between_members_as_percent_of_their_mean_size": 75.4}, "B2GP-PLYP-D3(BJ) against ωB97M-V": {"on_each_member's_sign": {"agree": 3, "disagree": 0}, "on_each_pair's_order": {"agree": 2, "disagree": 1}, "mean_difference": -0.2, "mean_absolute_difference_as_percent_of_the_mean_size": 2.9, "mean_absolute_difference_in_changes_between_members_as_percent_of_their_mean_size": 89.9}, "CCSD(T) against ωB97M-V": {"on_each_member's_sign": {"agree": 2, "disagree": 0}, "on_each_pair's_order": {"agree": 1, "disagree": 0}, "mean_difference": 0.105, "mean_absolute_difference_as_percent_of_the_mean_size": 1.4, "mean_absolute_difference_in_changes_between_members_as_percent_of_their_mean_size": 13.0}}}, {"quantity": "the adiabatic electron affinity, in eV", "methods_and_checks": ["Single points in PySCF, in a triple-zeta basis with diffuse functions (quadruple zeta for CCSD(T)), on ωB97X-D3(BJ) structures, with a shared spin–orbit shift and, unless the value is vertical, zero-point energy. A member may never have been made. Each ion has the lowest form that any start reached. Other isomers weren't searched for, and may lie lower. The check that follows covers only the members that are marked as within it. On 36 measured adiabatic electron affinities of transition metals' compounds (mostly oxides and carbonyls, with only two halides), ωB97M-V is off by a mean of 0.20 eV (9.8%), which passes the limit of 12% that was set beforehand, as do its trends."], "members": [{"member": "MoBr", "ωB97M-V": 1.24, "PBE0-D3(BJ)": 1.26, "r²SCAN-D4": 1.31, "B2GP-PLYP-D3(BJ)": 1.2, "CCSD(T)": 1.36}, {"member": "Mo(NtBu)Br", "note": "In the reference determinant of B2GP-PLYP-D3(BJ), Mo(NtBu)Br⁻ is a mixture of spins (⟨S²⟩ is 2.18, against 2.00 for a pure triplet), which makes B2GP-PLYP-D3(BJ) less sure.", "ωB97M-V": 1.42, "PBE0-D3(BJ)": 1.05, "r²SCAN-D4": 0.93, "B2GP-PLYP-D3(BJ)": 1.37, "CCSD(T)": 1.38}, {"member": "Mo(NtBu)2Br", "note": "In the reference determinant of B2GP-PLYP-D3(BJ), Mo(NtBu)2Br is a mixture of spins (⟨S²⟩ is 0.91, against 0.75 for a pure doublet), which makes B2GP-PLYP-D3(BJ) less sure.", "ωB97M-V": 1.78, "PBE0-D3(BJ)": 1.53, "r²SCAN-D4": 1.52, "B2GP-PLYP-D3(BJ)": 1.71}], "agreement": {"margin": 0.05, "all methods": {"on_each_member's_sign": {"agree": 3, "disagree": 0}, "on_each_pair's_order": {"agree": 2, "disagree": 1}}, "PBE0-D3(BJ) against ωB97M-V": {"on_each_member's_sign": {"agree": 3, "disagree": 0}, "on_each_pair's_order": {"agree": 2, "disagree": 1}, "mean_difference": -0.2, "mean_absolute_difference_as_percent_of_the_mean_size": 14.4, "mean_absolute_difference_in_changes_between_members_as_percent_of_their_mean_size": 72.2}, "r²SCAN-D4 against ωB97M-V": {"on_each_member's_sign": {"agree": 3, "disagree": 0}, "on_each_pair's_order": {"agree": 2, "disagree": 1}, "mean_difference": -0.227, "mean_absolute_difference_as_percent_of_the_mean_size": 18.5, "mean_absolute_difference_in_changes_between_members_as_percent_of_their_mean_size": 103.7}, "B2GP-PLYP-D3(BJ) against ωB97M-V": {"on_each_member's_sign": {"agree": 3, "disagree": 0}, "on_each_pair's_order": {"agree": 3, "disagree": 0}, "mean_difference": -0.0533, "mean_absolute_difference_as_percent_of_the_mean_size": 3.6, "mean_absolute_difference_in_changes_between_members_as_percent_of_their_mean_size": 5.6}, "CCSD(T) against ωB97M-V": {"on_each_member's_sign": {"agree": 2, "disagree": 0}, "on_each_pair's_order": {"agree": 0, "disagree": 0, "too_close_to_tell": 1}, "mean_difference": 0.04, "mean_absolute_difference_as_percent_of_the_mean_size": 6.0, "mean_absolute_difference_in_changes_between_members_as_percent_of_their_mean_size": 88.9}}}, {"quantity": "the peak of the total cross section for ionisation by electrons, in Å²", "methods_and_checks": ["The binary-encounter-Bethe (BEB) model, on PySCF's Hartree–Fock orbitals with its threshold moved to DFT's ionisation energy, or on G₀W₀'s levels from ωB97X-D3(BJ). Both have core potentials beyond Ne. On 1 measured peak cross section of a transition metal's compound, BEB on Hartree–Fock's levels is off by 0.30 Å² (2.0%), but that is too few to judge."], "members": [{"member": "MoBr", "BEB on Hartree–Fock's levels": 10.3, "BEB on G₀W₀'s levels": 11.7}, {"member": "Mo(NtBu)Br", "BEB on Hartree–Fock's levels": 20.6, "BEB on G₀W₀'s levels": 23.8}, {"member": "Mo(NtBu)2Br", "note": "In the reference determinant of B2GP-PLYP-D3(BJ), Mo(NtBu)2Br is a mixture of spins (⟨S²⟩ is 0.91, against 0.75 for a pure doublet), which makes B2GP-PLYP-D3(BJ) less sure.", "BEB on Hartree–Fock's levels": 32.3, "BEB on G₀W₀'s levels": 37.4}], "agreement": {"BEB on G₀W₀'s levels against BEB on Hartree–Fock's levels": {"on_each_member's_sign": {"agree": 3, "disagree": 0}, "on_each_pair's_order": {"agree": 3, "disagree": 0}, "mean_difference": 3.23, "mean_absolute_difference_as_percent_of_the_mean_size": 15.3, "mean_absolute_difference_in_changes_between_members_as_percent_of_their_mean_size": 16.8}}}, {"quantity": "the mean static electronic polarisability, in Å³", "methods_and_checks": ["ωB97M-V without its VV10 term, in PySCF, with all electrons in x2c-TZVPPall and diffuse functions. The polarisability is the electronic part alone, from the dipole in small static fields. The check that follows covers only the members that are marked as within it. On 16 measured polarisabilities (of hydrides, halides, three metallocenes and OsO4), ωB97M-V is off by a mean of 0.31 Å³ (3.6%), which passes the limit of 6% that was set beforehand, as do its trends."], "members": [{"member": "MoBr", "ωB97M-V": 11.2}, {"member": "Mo(NtBu)Br", "ωB97M-V": 19.6}, {"member": "Mo(NtBu)2Br", "note": "In the reference determinant of B2GP-PLYP-D3(BJ), Mo(NtBu)2Br is a mixture of spins (⟨S²⟩ is 0.91, against 0.75 for a pure doublet), which makes B2GP-PLYP-D3(BJ) less sure.", "ωB97M-V": 27.9}]}]}